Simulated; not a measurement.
{"formula": "AgSn5", "space_group": "Cmmm", "property": "Bader charges", "method": {"name": "r²SCAN, with Bader's analysis of the density", "program": "our DFT code", "known_error": "In our tests on over 100 crystals, our DFT code's and VASP's mean charges of an element differed by 0.01 e in the median, and by about 0.3 e at most, in perchlorates, where our DFT code's match a calculation with all the electrons."}, "notes": ["A Bader charge is not an oxidation state: in a salt it's usually smaller, and in an alloy it also counts how the atoms share the space.", "Our own script averages the atoms' charges, and gives any maximum of the density on a bond between two like atoms of a non-metal or metalloid to those atoms.", "Electrons between the atoms, as in an electride, count as an atom's unless the density has a maximum there.", "The values leave out spin–orbit coupling.", "The remaining notes are on the crystal's structure and ground state.", "r²SCAN puts grey tin, the reference for Sn, about 0.1 eV per atom too far below white tin, the metal (against the real difference in Mehl et al., arXiv:2010.07168). So a metal's formation energy can be about 0.1 eV too high for each Sn atom, as our fit to measured intermetallics also finds, with a wide scatter. That changes its energy above the hull only where elemental Sn is a competing phase."], "values": {"mean_charges_e": {"Ag": -0.16, "Sn": 0.03}, "mean_basin_volumes_Å3": {"Ag": 21.7, "Sn": 26.7}}, "structure": {"cell": {"a": 4.526, "b": 15.999, "c": 4.292}, "sites": [["Ag", "2a", 0, 0, 0], ["Sn", "2c", 0.5, 0, 0.5], ["Sn", "4i", 0, 0.3272, 0], ["Sn", "4j", 0, 0.144, 0.5]], "relaxed_in": "r²SCAN", "starting_structure": "a calculated one from the Alexandria database"}, "ground_state": {"method": "r²SCAN", "program": "our DFT code", "energy_above_hull_meV_per_atom": 239, "magnetic_order": "none"}, "run_times": {"this_property": ["Our DFT code, r²SCAN single point with Bader charges (6 atoms, 576 k-points): 29 s on 4 vCPUs (Intel Xeon)."]}}